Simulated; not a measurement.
{"formula": "SrAgP", "space_group": "P6_3/mmc", "property": "point defect", "of": {"defect": "interstitial Sr"}, "method": {"name": "HSE06 supercell at one k-point, with the atoms held where r²SCAN left them after a search in PBEsol, and corrected for its size", "program": "VASP 6.6.1, with our DFT code for the band gap and the permittivities, and pydefect 0.10.1 for the correction", "known_error": "This sort of defect wasn't checked systematically, but donors' levels deeper than 0.1 eV were 0.3 eV from measured ones on average, and anion vacancies' 0.5 eV."}, "notes": ["Charges from +2 to 0 were calculated, in a supercell of 48 atoms whose images lie 11.3 Å apart. There, at one mean-value k-point, away from Γ, VASP relaxed six defect structures with PBEsol, and then, with r²SCAN, the best at each charge that the defect held. A relaxation stops, often at its first step in the second functional, once it is predicted to gain under 4 meV more in the first or 8 meV in the second, and that gain is counted. One that runs out of steps may have up to 50 meV left. The size correction (after Kumagai and Oba) uses a static permittivity of 20 to 24 by axis.", "Only its likeliest places were calculated, so a lower one may have been missed. Only the nearest neighbours are listed, so longer bonds may be left out."], "caution": "Some of these results are doubtful; see the notes after them.", "structure": {"cell": {"a": 4.407, "c": 8.321}, "sites": [["Sr", "2a", 0, 0, 0], ["Ag", "2c", "1/3", "2/3", 0.25], ["P", "2d", "1/3", "2/3", 0.75]], "relaxed_in": "r²SCAN", "starting_structure": "a measured one from the Crystallography Open Database"}, "values": {"host_band_gap_eV": 0.89, "further_charges_may_be_stable": true}, "ground_state": {"method": "r²SCAN", "program": "our DFT code", "energy_above_hull_meV_per_atom": 0, "magnetic_order": "none"}, "notes_on_the_results": {"notes": ["VASP then ran HSE06 on three of the defect's structures and on the perfect cell, with the atoms held. Those are the states that were stable in r²SCAN or might become so, and the hybrid hasn't tested any other charge. The valence-band top is the perfect cell's highest level, moved by r²SCAN's step from its k-point to the true top, and the gap of 0.9 eV is HSE06's by our DFT code.", "A carrier is widely spread in the hybrid. In so small a cell its exchange with itself and the size correction then make its level too deep, so that isn't settled.", "As the Fermi level rises through the gap, the defect's charge goes from +2 to +1, then 0. (+2/+1) isn't settled, and came out 0.57 eV above the valence-band top and 0.32 eV below the conduction-band bottom. (+1/0) isn't settled, and came out 0.79 eV above the valence-band top and 0.10 eV below the conduction-band bottom. No negative state was found to be stable in the gap.", "Counting from the valence-band top, the study from r²SCAN's energies, in the same gap, has (+2/+1) at 0.57 eV; (+1/0) at 0.77 eV.", "At a charge of +2, it has 4 P at 2.85 to 2.95 Å, 1 Ag at 2.93 Å and 3 Sr at 3.14 Å, and one Ag atom has moved 1.7 Å away from it. At a charge of +1, with one unpaired electron and 38% of the atoms' spin on three Sr and one Ag, it has 4 P at 2.87 to 2.99 Å, 1 Ag at 2.96 Å and 3 Sr at 3.07 to 3.12 Å, and one Ag atom has moved 1.7 Å away from it. At a charge of 0, it has 4 P at 2.90 to 3.03 Å, 1 Ag at 2.96 Å and 3 Sr at 3.03 to 3.07 Å, and one Ag atom has moved 1.6 Å away from it.", "At a charge of +1 and 0 a carrier has a wide orbital, which in so small a cell gains up to 0.12 eV too much by exchange with itself, so it may be bound that much less.", "No run was made at a negative charge, since the search stops where PBEsol shows no level of the defect's own for more electrons, so such a state isn't ruled out.", "The remaining notes are on the crystal's structure and ground state.", "At its size, the gap in r²SCAN is typically 20 to 40% too narrow, by our tests, and can be under half the real one."]}, "run_times": {"this_property": ["Our DFT code, r²SCAN single point (6 atoms, 75 k-points): 5 s on 4 vCPUs (AMD EPYC).", "Our DFT code, HSE06 single point with band energies (6 atoms, 144 k-points, bands at 1 k-point): 20 s on 16 vCPUs (AMD EPYC).", "Our DFT code, r²SCAN single point with band energies (6 atoms, 196 k-points, bands at 4 k-points): 8 s on 4 vCPUs (AMD EPYC).", "Our DFT code, r²SCAN DFPT Γ-point phonons, permittivity and Born charges with their ground state (6 atoms, 405 k-points, further k-points of its own for the field's response): 49 s on 16 vCPUs (AMD EPYC).", "pydefect, finite-size charge corrections, 8 runs: 2 to 3 s each on 4 vCPUs, summing to 19 s.", "Its runs, timed or not, include those on the perfect crystal, and the semilocal search for the defect's structures."]}}